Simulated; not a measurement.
{"formula": "Y3PdZn8", "space_group": "R3m", "property": "plasma frequency and Fermi velocity", "method": {"name": "r²SCAN", "program": "The DFT code and BoltzTraP2 26.3.1", "known_error": "In our tests on 28 metals, its plasma frequencies missed the measured ones by 13% in the median and were mostly too high, most of all in the magnets Fe and FeSn, at 1.7 and 2.6 times the measured."}, "notes": ["BoltzTraP2 interpolated the bands from 132 irreducible k-points. The sums over the Fermi surface are at 300 K, without spin–orbit coupling. The plasma frequency is Drude's, unscreened. All electrons are taken to have one mean free path λ, which isn't calculated. Correlations that make electrons heavier are left out."], "values": {"plasma_frequency_eV": 3.38, "rms_fermi_velocity_1e5_m_per_s": 4.29, "resistivity_times_mean_free_path_1e-16_ohm_m2": 19.3, "lowest_plasma_frequency_eV": 3.16, "highest_plasma_frequency_eV": 3.48, "resistivity_times_mean_free_path_along_best_axis_1e-16_ohm_m2": 18.0, "resistivity_times_mean_free_path_along_worst_axis_1e-16_ohm_m2": 22.9}, "structure": {"cell": {"a": 5.252, "c": 26.507}, "sites": [["Y", "3a", 0, 0, 0], ["Y", "3a", 0, 0, 0.1265], ["Y", "3a", 0, 0, 0.5134], ["Pd", "3a", 0, 0, 0.6239], ["Zn", "3a", 0, 0, 0.3155], ["Zn", "3a", 0, 0, 0.8189], ["Zn", "9b", 0.167, 0.833, 0.9021], ["Zn", "9b", 0.1672, 0.8328, 0.3984]], "relaxed_in": "r²SCAN", "starting_structure": "a calculated one from the Alexandria database"}, "ground_state": {"method": "r²SCAN", "program": "dft", "energy_above_hull_meV_per_atom": 79, "magnetic_order": "none"}, "notes_on_the_results": {"notes": ["The plasma frequency is 3.48 eV in the ab plane and 3.16 along c, with a root mean square of 3.38. On their own k-mesh, these sums have 0.42 states per eV and atom at the Fermi level.", "The resistivity times λ is 18.0 × 10⁻¹⁶ Ω m² in the ab plane and 22.9 along c, with a harmonic mean of 19.3."]}, "run_times": {"this_property": ["r²SCAN single point with band energies (12 atoms, 256 k-points, bands at 48 k-points): 31 s on 4 vCPUs (AMD EPYC).", "r²SCAN single point with band energies, 2 runs (12 atoms, 256 k-points): 11 s (bands at 132 k-points) and 22 s (bands at 320 k-points) on 16 vCPUs (AMD EPYC).", "BoltzTraP2, band interpolation and Boltzmann transport, 2 runs (12 atoms, 5 bands): 3 s (48 irreducible k-points) and 5 s (132 irreducible k-points) on 4 vCPUs (Intel Xeon).", "Together these used 11 vCPU-minutes."]}}